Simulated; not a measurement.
{"formula": "CuAu3Zn4", "space_group": "R-3m", "property": "plasma frequency and Fermi velocity", "method": {"name": "r²SCAN", "program": "The DFT code and BoltzTraP2 26.3.1", "known_error": "In our tests on 28 metals, its plasma frequencies missed the measured ones by 13% in the median and were mostly too high, most of all in the magnets Fe and FeSn, at 1.7 and 2.6 times the measured."}, "notes": ["BoltzTraP2 interpolated the bands from 512 irreducible k-points. The sums over the Fermi surface are at 300 K, without spin–orbit coupling. The plasma frequency is Drude's, unscreened. All electrons are taken to have one mean free path λ, which isn't calculated. Correlations that make electrons heavier are left out."], "values": {"plasma_frequency_eV": 8.88, "rms_fermi_velocity_1e5_m_per_s": 14.0, "resistivity_times_mean_free_path_1e-16_ohm_m2": 8.92, "lowest_plasma_frequency_eV": 8.5, "highest_plasma_frequency_eV": 9.07, "resistivity_times_mean_free_path_along_best_axis_1e-16_ohm_m2": 8.54, "resistivity_times_mean_free_path_along_worst_axis_1e-16_ohm_m2": 9.77}, "structure": {"cell": {"a": 4.373, "c": 21.603}, "sites": [["Cu", "3a", 0, 0, 0], ["Au", "3b", 0, 0, 0.5], ["Au", "6c", 0, 0, 0.2539], ["Zn", "6c", 0, 0, 0.1227], ["Zn", "6c", 0, 0, 0.374]], "relaxed_in": "r²SCAN", "starting_structure": "a calculated one from the Alexandria database"}, "ground_state": {"method": "r²SCAN", "program": "dft", "energy_above_hull_meV_per_atom": 20, "magnetic_order": "none"}, "notes_on_the_results": {"notes": ["The plasma frequency is 9.07 eV in the ab plane and 8.50 along c, with a root mean square of 8.88. On their own k-mesh, these sums have 0.23 states per eV and atom at the Fermi level.", "The resistivity times λ is 8.54 × 10⁻¹⁶ Ω m² in the ab plane and 9.77 along c, with a harmonic mean of 8.92."]}, "run_times": {"this_property": ["r²SCAN single point with band energies, 2 runs (8 atoms, 392 k-points): 15 s (bands at 88 k-points) and 19 s (bands at 169 k-points) on 4 vCPUs (AMD EPYC).", "r²SCAN single point with band energies, 3 runs (8 atoms, 392 k-points): from 9 s (bands at 512 k-points) to 13 s (bands at 320 k-points) on 16 vCPUs (AMD EPYC), summing to 34 s.", "BoltzTraP2, band interpolation and Boltzmann transport, 3 runs (8 atoms, 5 bands): from 11 s (169 irreducible k-points) to 13 s (88 irreducible k-points) on 4 vCPUs (Intel Xeon), summing to 36 s.", "Together these used 14 vCPU-minutes."]}}